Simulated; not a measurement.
{"formula": "InBr2F", "space_group": "Immm", "property": "band gap", "method": {"name": "HSE06, without phonons or spin–orbit coupling, but for the values that name the coupling", "program": "dft", "known_error": "In our tests on 31 oxides and halides of Zn, Cd, Ga, In, Ge, Sn or Sb, HSE06's gap was nearly always narrower than the measured one, by 0.55 eV on average."}, "notes": ["Coordinates of k are in the reciprocal axes of the conventional cell."], "structure": {"cell": {"a": 3.812, "b": 4.205, "c": 12.656}, "sites": [["In", "2a", 0, 0, 0], ["Br", "4j", 0.5, 0, 0.1469], ["F", "2d", 0.5, 0, 0.5]], "relaxed_in": "r²SCAN+rVV10", "starting_structure": "a calculated one from the Alexandria database"}, "values": {"band_gap_eV": 3.72, "gap_type": "indirect", "valence_top_at": "zone-boundary point k = (0, 0, 1)", "conduction_bottom_at": "Γ", "least_direct_gap_eV": 3.93, "least_direct_gap_at": "Γ", "band_gap_with_spin_orbit_eV": 3.62}, "ground_state": {"method": "r²SCAN+rVV10", "program": "dft", "energy_above_hull_meV_per_atom": 8, "band_gap_eV": 3.01, "magnetic_order": "none"}, "notes_on_the_results": {"notes": ["The gap with spin–orbit coupling is HSE06's, less the 0.10 eV that the coupling takes from the gap in r²SCAN on this structure."]}, "run_times": {"this_property": ["HSE06 single point with band energies (4 atoms, 64 k-points, bands at 6 k-points): 6 s on 16 vCPUs (AMD EPYC).", "r²SCAN single point, 2 runs (4 atoms): 4 s (120 k-points) and 6 s (392 k-points) on 4 vCPUs (AMD EPYC).", "r²SCAN single point with band energies, 3 runs (4 atoms, 120 k-points): from 5 s (bands at 23 k-points) to 6 s (bands at 107 k-points) on 4 vCPUs (AMD EPYC), summing to 16 s.", "r²SCAN+SOC single point with band energies (4 atoms, 120 k-points, with a search for the band edges over many further k-points): 6 s on 16 vCPUs (Intel Xeon).", "Together these used 4.9 vCPU-minutes.", "Of these, the runs added for a study of the band edges with spin–orbit coupling (methods run: r²SCAN, r²SCAN+SOC) used 3.3 vCPU-minutes.", "A calculation may also rest on runs that weren't added for it."]}}